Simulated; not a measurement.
{"formula": "Ta4BC2", "space_group": "Cmcm", "property": "orbital make-up of the electronic states", "method": {"name": "r²SCAN, with Löwdin's projections of the states", "program": "our DFT code", "known_error": "In our tests on 61 crystals, our DFT code and VASP agreed within 0.05 eV on a centre and 1 point on a share nine times in ten, but another choice of orbitals often changes a share by 10 to 60% of itself, and typically moves a centre by 0.1 eV, or by 0.3 for an early metal's d and 0.7 for a metal's p."}, "notes": ["Our DFT code projects the states on free atoms' orbitals, made orthogonal by Löwdin's method, and our own script averages over energy, so counts and shares are approximate.", "A shell's centre is the mean energy of the middle 80% of its filled states, over all its element's atoms, and its marks are the means around their 10% and 90% points. Its count includes its share of the bonds, so a formally empty shell has one too.", "Energies are from the Fermi level, and states are counted down to −17 eV. A shell may have gaps between its marks, so its centre is a mean and needn't be a level. Weight in a distant band can pull a mark far out, and the centre too.", "Densities of states are of both spins, and are converged to about 5%, except beside narrow peaks and in dips. Those at the Fermi level are averaged over about 0.1 eV, so beside a steep edge they take in its tail.", "The rest of the states lies in shells that aren't named, such as most elements' outer s, or in no orbital, as between the atoms. Most metals' empty p shells aren't projected on, so their neighbours' counts and shares take in part of that weight.", "These states are calculated without spin–orbit coupling, which would split Ta 5d."], "values": {"filled_shells": {"Ta 5d": {"electrons_per_atom": 3.8, "centre_eV": -3.73, "lower_mark_eV": null, "upper_mark_eV": -0.9}, "B 2p": {"electrons_per_atom": 2.6, "centre_eV": -3.59, "lower_mark_eV": -6.0, "upper_mark_eV": -1.9}, "C 2p": {"electrons_per_atom": 3.3, "centre_eV": -5.01, "lower_mark_eV": -7.0, "upper_mark_eV": -2.9}}, "states_at_the_fermi_level_per_eV_per_atom": 0.33, "mean_states_per_eV_per_atom_in_ranges_from_the_fermi_level": {"−1.5 to 0 eV": 0.32, "−0.3 to 0 eV": 0.36, "0 to 0.3 eV": 0.29, "0 to 1.5 eV": 0.37}, "shares_at_the_fermi_level_percent": {"Ta 5d": 83, "C 2p": 8, "B 2p": 4, "the rest": 5}, "states_at_the_fermi_level_per_eV_per_atom_of_its_element": {"Ta 5d": 0.48, "B 2p": 0.094, "C 2p": 0.093}}, "structure": {"cell": {"a": 3.19, "b": 10.175, "c": 10.703}, "sites": [["Ta", "4a", 0, 0, 0], ["Ta", "4c", 0, 0.4427, 0.25], ["Ta", "8f", 0, 0.2752, 0.6171], ["B", "4c", 0, 0.1024, 0.25], ["C", "8f", 0, 0.3611, 0.0649]], "relaxed_in": "r²SCAN", "starting_structure": "a calculated one from the Alexandria database"}, "ground_state": {"method": "r²SCAN", "program": "our DFT code", "energy_above_hull_meV_per_atom": 74, "magnetic_order": "none"}, "notes_on_the_results": {"notes": ["Part of Ta 5d lies far down, among the s bands, which pull its lower mark down to −8.7 eV, so that isn't given as a value.", "Within 1.5 eV of the Fermi level the density of states, per eV and atom and averaged over about 0.1 eV, is highest (0.46) at the upper end of that range. Within 1.5 eV of the Fermi level it is lowest (0.17) at −0.45 eV."]}, "run_times": {"this_property": ["Our DFT code, r²SCAN single point with density of states (14 atoms, 576 k-points, 2,904-point k-mesh for the density of states): 47 s on 16 vCPUs (AMD EPYC)."]}}